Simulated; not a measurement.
{"material": "amorphous Zr₅₀Hf₃₅Al₁₅ oxynitride with 16% N", "family": "amorphous high-κ oxides", "design": {"base": "Zr", "second": "Al", "second_percent": 15, "third": "Hf", "third_percent": 35, "fourth": null, "fourth_percent": 0, "nitrogen": 16}, "nominal_atomic_percent": {"Al": 5.39, "Hf": 12.58, "N": 10.25, "O": 53.81, "Zr": 17.97}, "method": "One cell of this glass, which learned potentials quenched from the melt and DFT then relaxed. One cell's values scatter about the glass's. Springs kept the hot anions from pairing. So fast a quench leaves more disorder than a real glass has, and the composition may really crystallise or unmix. VASP then calculated the cells in r²SCAN+rVV10 at one k-point, without spin. A cell counts as relaxed if no force is over 0.15 eV/Å. A learned potential proposes how the ions follow a strain or a field, and directions in which it slides are pinned. That can leave one cell's modulus a fifth too high. The moduli are Voigt's averages, an upper bound. Neighbours are counted within 1.32 times the cation's usual distance to its three nearest anions, and their means are over the cations. The mean bond length averages each kind of bond's median. The formation energy is from the elements' crystals and molecules, whose runs had their own cutoff and k-meshes, with no correction. The electrons' responses are plain r²SCAN's. The spectrum is of independent electrons on a finer mesh, with the empty bands raised by HSE06's shift. Tauc's line is fitted where α is 30,000 to 200,000 per cm, and no gap is given where it ends well below the cells' lowest transitions. The index is at 633 nm, from ε∞ in a finite field, with that spectrum's dispersion.", "check_against_measurements": {"summary": "Against measurements on dense films and bulk glasses of oxides and oxynitrides, this method's mean error, and its root-mean-square error in a change, were: density 1% low and 5% (45 cases); Young's modulus 18% low and 21% (29 cases); index 1% high and 3% (34 cases); dielectric constant κ 3% low and 37% (76 cases); Tauc gap 13% low and 23% (31 cases, and 1 with no value). Over amorphous materials of all sorts, they were 1% high and 2% for 50 bond lengths, and 1% high and 13% for 53 coordination numbers. No formation energy or thermal conductivity was compared.", "properties": {"density": {"bar": "met", "least_change_taken_as_resolved": "12%"}, "Young's modulus": {"bar": "missed, with an error in a change of 21% (23% among films), against a bar of 11% and 64% for predicting no change", "least_change_taken_as_resolved": "26%"}, "refractive index": {"bar": "missed, with an error in a change of 4.1% among films, against a bar of 3.5% and 19% for predicting no change", "least_change_taken_as_resolved": "7%"}, "dielectric constant κ": {"bar": "missed, with an error in a change of 37% (45% among films), against a bar of 15% and 90% for predicting no change", "least_change_taken_as_resolved": "57%"}, "Tauc gap": {"bar": "missed, with an error in a change of 23%, against a bar of 9% and 39% for predicting no change", "least_change_taken_as_resolved": "26%"}, "mean bond length": {"bar": "missed, with an error in a change of 2.7% among films, against a bar of 2% and 22% for predicting no change", "least_change_taken_as_resolved": "4%"}, "mean coordination number": {"bar": "missed, with an error in a change of 13% (15% among films), against a bar of 10% and 69% for predicting no change", "least_change_taken_as_resolved": "17%"}}}, "known_limit": "In the comparison with measurements, five of nine films with much La or Zr had a calculated κ of 1.6 to 1.8 times the measured one, though two of LaLuO₃ had a third too little. So a rise in κ that comes from adding either may not be real.", "atoms_in_the_cell": {"Al": 6, "Hf": 12, "N": 10, "O": 54, "Zr": 18}, "density_g_per_cm3": 6.467, "youngs_modulus_gpa": 143.656, "mean_coordination": 5.778, "mean_bond_length_angstrom": 2.088, "formation_energy_ev_per_atom": -3.256, "bulk_modulus_gpa": 116.112, "shear_modulus_gpa": 55.517, "failures": [], "structure_from_the_learned_potential": {"cubic_cell_side_angstrom": 10.808, "positions_angstrom": {"Al": [[8.448, 7.896, 9.587], [7.025, 3.717, 10.235], [9.813, 2.414, 0.037], [4.183, 1.889, 9.553], [6.015, 7.959, 1.095], [9.037, 7.805, 1.527]], "Hf": [[5.204, 9.728, 8.995], [5.445, 2.574, 6.762], [3.138, 7.055, 0.04], [8.54, 0.711, 8.807], [4.691, 2.4, 3.441], [4.701, 8.887, 5.755], [4.796, 5.085, 1.865], [1.664, 3.597, 5.453], [2.59, 7.096, 7.33], [10.139, 9.216, 4.146], [10.765, 5.834, 0.067], [2.821, 4.468, 9.035]], "N": [[0.611, 2.02, 4.45], [3.253, 0.926, 2.7], [8.519, 8.815, 2.94], [6.925, 1.504, 7.587], [0.316, 7.544, 3.956], [6.324, 9.461, 4.576], [3.402, 10.447, 5.507], [3.595, 3.497, 2.093], [1.665, 6.274, 1.261], [0.522, 10.223, 5.853]], "O": [[8.05, 2.189, 10.379], [6.977, 10.501, 9.732], [9.039, 8.275, 5.698], [6.08, 1.385, 2.387], [9.567, 4.121, 10.495], [0.782, 4.506, 9.231], [10.759, 4.19, 6.402], [8.662, 0.547, 4.467], [1.083, 9.676, 8.5], [2.149, 6.544, 9.178], [8.461, 0.651, 1.628], [5.828, 9.696, 1.637], [5.828, 1.471, 5.092], [9.665, 6.587, 9.36], [4.064, 0.612, 8.264], [6.701, 4.693, 0.843], [9.559, 2.388, 7.938], [3.829, 5.719, 3.629], [8.8, 3.231, 2.983], [9.363, 6.046, 1.552], [4.422, 7.167, 1.611], [1.539, 1.817, 7.018], [4.0, 5.186, 10.541], [7.446, 4.543, 8.779], [9.056, 10.757, 6.994], [5.957, 6.93, 5.638], [2.367, 8.919, 0.038], [8.765, 5.772, 6.902], [8.599, 5.879, 4.234], [9.348, 9.371, 9.082], [7.099, 7.657, 8.52], [1.212, 5.155, 4.325], [0.586, 7.24, 6.845], [4.174, 3.17, 8.217], [7.684, 7.941, 0.367], [6.015, 9.647, 7.141], [6.054, 4.361, 6.254], [5.639, 2.585, 10.351], [5.967, 4.134, 3.311], [3.764, 3.261, 5.207], [4.563, 6.181, 7.641], [6.673, 6.817, 2.555], [1.849, 0.354, 0.582], [4.568, 0.352, 10.626], [2.72, 2.682, 10.209], [2.67, 9.034, 2.947], [3.611, 8.851, 7.731], [0.202, 10.551, 2.91], [4.971, 8.294, 10.341], [10.24, 0.862, 10.075], [10.42, 8.285, 0.536], [0.138, 2.478, 1.406], [3.3, 7.374, 5.428], [2.58, 5.007, 6.815]], "Zr": [[10.334, 6.097, 5.321], [7.38, 7.583, 4.311], [6.736, 6.011, 7.539], [2.091, 6.883, 3.184], [7.867, 4.865, 2.577], [2.417, 10.743, 7.23], [7.154, 0.17, 6.042], [10.323, 8.966, 7.25], [2.197, 2.268, 1.331], [3.511, 10.067, 1.345], [7.223, 10.466, 3.023], [4.399, 5.4, 5.528], [6.536, 0.979, 0.481], [9.673, 4.473, 8.241], [0.517, 9.878, 10.467], [10.525, 1.396, 6.249], [2.022, 10.744, 4.022], [9.886, 1.582, 2.988]]}}, "structure_relaxed_by_dft": {"cubic_cell_side_angstrom": 10.832, "positions_angstrom": {"Al": [[8.439, 7.919, 9.6], [7.102, 3.756, 10.289], [9.815, 2.441, 0.066], [4.227, 1.931, 9.575], [6.039, 7.935, 1.13], [9.018, 7.82, 1.536]], "Hf": [[5.228, 9.795, 8.997], [5.435, 2.564, 6.801], [3.158, 7.012, 0.03], [8.548, 0.747, 8.831], [4.629, 2.289, 3.487], [4.804, 8.834, 5.803], [4.764, 4.943, 1.817], [1.623, 3.67, 5.527], [2.636, 7.129, 7.342], [10.166, 9.347, 4.16], [10.742, 5.858, 0.114], [2.752, 4.422, 9.069]], "N": [[0.242, 2.359, 4.587], [3.227, 0.784, 2.699], [8.577, 8.849, 2.959], [6.947, 1.518, 7.604], [0.448, 7.738, 4.03], [6.398, 9.46, 4.631], [3.49, 10.412, 5.507], [3.556, 3.371, 2.114], [1.667, 6.252, 1.254], [0.584, 10.312, 5.872]], "O": [[8.066, 2.191, 10.407], [6.999, 10.541, 9.762], [9.151, 8.292, 5.703], [6.032, 1.335, 2.401], [9.485, 4.146, 10.54], [0.729, 4.523, 9.37], [0.03, 4.456, 6.569], [8.676, 0.525, 4.457], [1.113, 9.772, 8.511], [2.221, 6.507, 9.17], [8.427, 0.6, 1.609], [5.827, 9.665, 1.67], [5.827, 1.469, 5.128], [9.648, 6.592, 9.393], [4.121, 0.666, 8.241], [6.689, 4.756, 0.839], [9.583, 2.447, 7.948], [3.841, 5.68, 3.59], [8.688, 3.176, 2.617], [9.353, 6.066, 1.585], [4.551, 6.983, 1.504], [1.588, 1.904, 6.957], [3.945, 5.097, 10.551], [7.446, 4.565, 8.794], [9.074, 10.788, 7.024], [5.998, 6.924, 5.591], [2.279, 8.839, 0.025], [8.744, 5.863, 6.924], [8.688, 5.866, 4.247], [9.386, 9.375, 9.103], [7.036, 7.689, 8.592], [1.184, 5.242, 4.369], [0.629, 7.334, 6.911], [4.188, 3.211, 8.257], [7.676, 7.954, 0.362], [6.065, 9.683, 7.17], [6.035, 4.367, 6.292], [5.684, 2.622, 10.388], [5.943, 4.074, 3.296], [3.722, 3.265, 5.213], [4.621, 6.315, 7.588], [6.771, 6.889, 2.599], [1.874, 0.28, 0.508], [4.588, 0.393, 10.621], [2.708, 2.626, 10.219], [2.887, 8.858, 2.82], [3.632, 8.908, 7.75], [0.284, 10.711, 2.993], [4.844, 8.474, 10.463], [10.252, 0.886, 10.106], [10.41, 8.277, 0.539], [0.139, 2.464, 1.415], [3.334, 7.367, 5.423], [2.639, 5.037, 6.855]], "Zr": [[10.373, 6.219, 5.4], [7.487, 7.603, 4.357], [6.728, 6.03, 7.562], [2.091, 6.811, 3.191], [7.83, 4.896, 2.6], [2.449, 10.805, 7.184], [7.184, 0.184, 6.048], [10.396, 9.048, 7.278], [2.166, 2.157, 1.307], [3.557, 10.005, 1.166], [7.207, 10.464, 3.008], [4.414, 5.394, 5.498], [6.574, 1.002, 0.497], [9.658, 4.556, 8.296], [0.479, 9.879, 10.466], [10.536, 1.445, 6.308], [2.184, 10.376, 3.945], [9.871, 1.655, 3.047]]}}, "run_times": ["melt and quench on the learned potential PET-MAD-S 1.6 (with VASP's single points, to correct its pressure), 6 runs (98 to 103 atoms): 5,495 to 7,495 s each on 4 vCPUs (AMD EPYC, Intel Xeon).", "r²SCAN+rVV10 relaxation in VASP, 6 runs (98 to 103 atoms): 269 to 855 s each on 16 vCPUs (AMD EPYC, Intel Xeon).", "r²SCAN response to a field in VASP, 4 runs (100 to 103 atoms): 1,135 to 2,203 s each on 16 vCPUs (AMD EPYC, Intel Xeon).", "r²SCAN+rVV10 force constants in VASP, 4 runs (100 to 103 atoms): 586 to 879 s each on 16 vCPUs (AMD EPYC).", "r²SCAN+rVV10 elastic constants in VASP, 6 runs (98 to 103 atoms): 879 to 1,392 s each on 16 vCPUs (AMD EPYC, Intel Xeon).", "HSE06 levels in VASP, 4 runs (100 to 103 atoms): 196 to 322 s each on 16 vCPUs (AMD EPYC, Intel Xeon).", "r²SCAN optical spectrum in VASP, 4 runs (100 to 103 atoms): 605 to 1,162 s each on 16 vCPUs (AMD EPYC)."]}